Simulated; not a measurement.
{"formula": "Nb4O5", "space_group": "P4_2/nmc", "property": "shifts of the vibrations at Γ with pressure", "method": {"name": "harmonic modes at Γ, from force constants by displacements in r²SCAN, in cells with 1% less and more volume, with the shape and atoms relaxed, in the same magnetic order", "program": "The DFT code, with our own scripts for the modes and their slopes", "known_error": "We haven't tested a magnet's slopes against measurement, but in 14 insulators without moments, half of 62 measured slopes, all under 10 cm⁻¹ per GPa, were met within 0.4."}, "notes": ["A Grüneisen parameter is −d ln ν/d ln V, and a slope is that times the frequency over the bulk modulus, both at zero pressure and 0 K.", "In our tests, two codes' Grüneisen parameters differed by up to 0.15 for lines above 170 cm⁻¹, and mostly by up to 0.4 for those from 90 to 150, and none under 90 was compared. For a line near 90 cm⁻¹ that pressure softens fast, they were −5.9 and −4.4.", "Polar modes are taken at their transverse frequencies.", "The magnetic order lowers the symmetry, and so splits some lines. Their means are given.", "The remaining notes are on the crystal's structure and ground state.", "r²SCAN can choose the wrong magnetic order, or give one to a crystal that really has none."], "caution": "The crystal's structure or ground state is in some doubt; see the notes after the results.", "values": {"highest_mode_slope_cm-1_per_GPa": 4.2, "highest_mode_gruneisen_parameter": 1.48, "least_gruneisen_parameter_of_modes_from_50_cm-1": -0.5, "modes": [{"frequency_cm-1": 133, "symmetry": "A1u", "allowed_in": "neither Raman nor infrared", "gruneisen_parameter": -0.5, "slope_cm-1_per_GPa": -0.3, "kinetic_energy_and_motion": "Nb 77%, O 23%"}, {"frequency_cm-1": 175, "symmetry": "B1g", "allowed_in": "Raman", "gruneisen_parameter": 2.3, "slope_cm-1_per_GPa": 1.6, "kinetic_energy_and_motion": "Nb 94%"}, {"frequency_cm-1": 181, "symmetry": "Eg", "allowed_in": "Raman", "gruneisen_parameter": 0.83, "slope_cm-1_per_GPa": 0.6, "kinetic_energy_and_motion": "Nb 98%"}, {"frequency_cm-1": 197, "symmetry": "A1g", "allowed_in": "Raman", "gruneisen_parameter": 1.51, "slope_cm-1_per_GPa": 1.2, "kinetic_energy_and_motion": "Nb 99%"}, {"frequency_cm-1": 204, "symmetry": "Eu", "allowed_in": "infrared", "gruneisen_parameter": 1.61, "slope_cm-1_per_GPa": 1.3, "kinetic_energy_and_motion": "Nb 92%"}, {"frequency_cm-1": 208, "symmetry": "Eg", "allowed_in": "Raman", "gruneisen_parameter": 1.74, "slope_cm-1_per_GPa": 1.5, "kinetic_energy_and_motion": "Nb 98%"}, {"frequency_cm-1": 220, "symmetry": "B1u", "allowed_in": "neither Raman nor infrared", "gruneisen_parameter": 0.98, "slope_cm-1_per_GPa": 0.9, "kinetic_energy_and_motion": "Nb 91%"}, {"frequency_cm-1": 221, "symmetry": "Eu", "allowed_in": "infrared", "gruneisen_parameter": 1.43, "slope_cm-1_per_GPa": 1.3, "kinetic_energy_and_motion": "Nb 95%"}, {"frequency_cm-1": 224, "symmetry": "B1g", "allowed_in": "Raman", "gruneisen_parameter": 2.7, "slope_cm-1_per_GPa": 2.5, "kinetic_energy_and_motion": "Nb 89%"}, {"frequency_cm-1": 241, "symmetry": "A2g", "allowed_in": "neither Raman nor infrared", "gruneisen_parameter": 1.21, "slope_cm-1_per_GPa": 1.2, "kinetic_energy_and_motion": "Nb 97%"}, {"frequency_cm-1": 248, "symmetry": "A2u", "allowed_in": "infrared", "gruneisen_parameter": 1.78, "slope_cm-1_per_GPa": 1.8, "kinetic_energy_and_motion": "Nb 95%"}, {"frequency_cm-1": 271, "symmetry": "Eg", "allowed_in": "Raman", "gruneisen_parameter": 1.23, "slope_cm-1_per_GPa": 1.4, "kinetic_energy_and_motion": "Nb 91%"}, {"frequency_cm-1": 282, "symmetry": "B2u", "allowed_in": "neither Raman nor infrared", "gruneisen_parameter": 1.84, "slope_cm-1_per_GPa": 2.1, "kinetic_energy_and_motion": "Nb 97%"}, {"frequency_cm-1": 290, "symmetry": "B2u", "allowed_in": "neither Raman nor infrared", "gruneisen_parameter": 1.85, "slope_cm-1_per_GPa": 2.2, "kinetic_energy_and_motion": "Nb 95%"}, {"frequency_cm-1": 300, "symmetry": "A2u", "allowed_in": "infrared", "gruneisen_parameter": 1.54, "slope_cm-1_per_GPa": 1.9, "kinetic_energy_and_motion": "O 97%"}, {"frequency_cm-1": 301, "symmetry": "B1g", "allowed_in": "Raman", "gruneisen_parameter": 0.85, "slope_cm-1_per_GPa": 1.0, "kinetic_energy_and_motion": "O 89%"}, {"frequency_cm-1": 333, "symmetry": "A1g", "allowed_in": "Raman", "gruneisen_parameter": 1.19, "slope_cm-1_per_GPa": 1.6, "kinetic_energy_and_motion": "Nb 99%"}, {"frequency_cm-1": 338, "symmetry": "B2g", "allowed_in": "Raman", "gruneisen_parameter": 0.7, "slope_cm-1_per_GPa": 1.0, "kinetic_energy_and_motion": "Nb 65%, O 35%"}, {"frequency_cm-1": 349, "symmetry": "Eu", "allowed_in": "infrared", "gruneisen_parameter": 2.46, "slope_cm-1_per_GPa": 3.5, "kinetic_energy_and_motion": "O 92%; stretches Nb–O"}, {"frequency_cm-1": 355, "symmetry": "Eg", "allowed_in": "Raman", "gruneisen_parameter": 2.47, "slope_cm-1_per_GPa": 3.6, "kinetic_energy_and_motion": "O 94%; stretches Nb–O"}, {"frequency_cm-1": 415, "symmetry": "A2u", "allowed_in": "infrared", "gruneisen_parameter": 1.75, "slope_cm-1_per_GPa": 2.9, "kinetic_energy_and_motion": "O 86%; stretches Nb–O"}, {"frequency_cm-1": 417, "symmetry": "B1u", "allowed_in": "neither Raman nor infrared", "gruneisen_parameter": 1.56, "slope_cm-1_per_GPa": 2.6, "kinetic_energy_and_motion": "O 98%; stretches Nb–O"}, {"frequency_cm-1": 418, "symmetry": "B2g", "allowed_in": "Raman", "gruneisen_parameter": 1.41, "slope_cm-1_per_GPa": 2.4, "kinetic_energy_and_motion": "O 65%, Nb 35%"}, {"frequency_cm-1": 427, "symmetry": "Eu", "allowed_in": "infrared", "gruneisen_parameter": 1.72, "slope_cm-1_per_GPa": 3.0, "kinetic_energy_and_motion": "O 89%; stretches Nb–O"}, {"frequency_cm-1": 440, "symmetry": "A1u", "allowed_in": "neither Raman nor infrared", "gruneisen_parameter": 1.43, "slope_cm-1_per_GPa": 2.5, "kinetic_energy_and_motion": "O 77%, Nb 23%; stretches Nb–O"}, {"frequency_cm-1": 448, "symmetry": "Eg", "allowed_in": "Raman", "gruneisen_parameter": 1.45, "slope_cm-1_per_GPa": 2.6, "kinetic_energy_and_motion": "O 96%; stretches Nb–O"}, {"frequency_cm-1": 448, "symmetry": "A1g", "allowed_in": "Raman", "gruneisen_parameter": 1.37, "slope_cm-1_per_GPa": 2.5, "kinetic_energy_and_motion": "O 98%"}, {"frequency_cm-1": 451, "symmetry": "B1g", "allowed_in": "Raman", "gruneisen_parameter": 2.11, "slope_cm-1_per_GPa": 3.9, "kinetic_energy_and_motion": "O 95%; stretches Nb–O"}, {"frequency_cm-1": 458, "symmetry": "B2u", "allowed_in": "neither Raman nor infrared", "gruneisen_parameter": 1.01, "slope_cm-1_per_GPa": 1.9, "kinetic_energy_and_motion": "O 92%"}, {"frequency_cm-1": 465, "symmetry": "Eu", "allowed_in": "infrared", "gruneisen_parameter": 1.25, "slope_cm-1_per_GPa": 2.4, "kinetic_energy_and_motion": "O 97%; stretches Nb–O"}, {"frequency_cm-1": 485, "symmetry": "Eg", "allowed_in": "Raman", "gruneisen_parameter": 1.61, "slope_cm-1_per_GPa": 3.1, "kinetic_energy_and_motion": "O 98%; stretches Nb–O"}, {"frequency_cm-1": 496, "symmetry": "A2g", "allowed_in": "neither Raman nor infrared", "gruneisen_parameter": 1.38, "slope_cm-1_per_GPa": 2.8, "kinetic_energy_and_motion": "O 98%; stretches Nb–O"}, {"frequency_cm-1": 519, "symmetry": "B1u", "allowed_in": "neither Raman nor infrared", "gruneisen_parameter": 2.32, "slope_cm-1_per_GPa": 4.9, "kinetic_energy_and_motion": "O 94%; stretches Nb–O"}, {"frequency_cm-1": 575, "symmetry": "Eu", "allowed_in": "infrared", "gruneisen_parameter": 2.01, "slope_cm-1_per_GPa": 4.7, "kinetic_energy_and_motion": "O 91%; stretches Nb–O"}, {"frequency_cm-1": 647, "symmetry": "A2g", "allowed_in": "neither Raman nor infrared", "gruneisen_parameter": 1.46, "slope_cm-1_per_GPa": 3.8, "kinetic_energy_and_motion": "O 99%; stretches Nb–O"}, {"frequency_cm-1": 657, "symmetry": "Eg", "allowed_in": "Raman", "gruneisen_parameter": 1.44, "slope_cm-1_per_GPa": 3.8, "kinetic_energy_and_motion": "O 98%; stretches Nb–O"}, {"frequency_cm-1": 672, "symmetry": "B1g", "allowed_in": "Raman", "gruneisen_parameter": 1.31, "slope_cm-1_per_GPa": 3.6, "kinetic_energy_and_motion": "O 99%; stretches Nb–O"}, {"frequency_cm-1": 691, "symmetry": "A2u", "allowed_in": "infrared", "gruneisen_parameter": 1.48, "slope_cm-1_per_GPa": 4.2, "kinetic_energy_and_motion": "O 94%; stretches Nb–O"}], "bulk_modulus_GPa": 247, "percent_change_of_axes_for_1_percent_of_volume": {"a": 0.34, "c": 0.32}}, "structure": {"origin_choice": 2, "cell": {"a": 6.657, "c": 4.818}, "sites": [["Nb", "8g", 0.25, 0.046, 0.0456], ["O", "2a", 0.75, 0.25, 0.75], ["O", "8f", 0.5365, 0.4635, 0.25]], "relaxed_in": "r²SCAN", "starting_structure": "a measured one from the Crystallography Open Database"}, "ground_state": {"method": "r²SCAN", "program": "dft", "energy_above_hull_meV_per_atom": 14, "magnetic_order": "antiferromagnetic"}, "notes_on_the_results": {"notes": ["A separate calculation of its harmonic spectrum, by frozen waves, found no imaginary mode at its own wavevectors.", "The remaining notes are on the crystal's structure and ground state.", "In r²SCAN, a gap as narrow as this crystal's is often half the real one, or less."]}, "run_times": {"this_property": ["r²SCAN relaxation in a fixed cell, 6 runs (36 atoms, 90 k-points, spin-polarised): from 20 s (1 step) to 46 s (5 steps) on 16 vCPUs (AMD EPYC), summing to 3.2 min.", "r²SCAN finite-difference Γ-point phonons with their ground state, 3 runs (36 atoms, 90 k-points, spin-polarised): 34 to 36 min each on 16 vCPUs (AMD EPYC), summing to 1.8 h.", "Together these used 29 vCPU-hours."]}}